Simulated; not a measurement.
{"formula": "Ti3RhZn2", "space_group": "P4mm", "property": "relaxed structure and formation energy", "method": {"name": "r²SCAN", "program": "dft", "known_error": "On alloys and other crystals with few anions or none in our tests, it missed measured formation enthalpies by 0.05 eV per atom and volumes by 1.5% on average. Its competing phases and elements may have used any of our builds. Put on one zero, their energies agreed within 0.13 meV per atom in nine of ten, but about one magnetic run in fifty ended in another state."}, "notes": ["A learned potential took the relaxation's first steps, and DFT finished it. No distortion of lower symmetry was looked for, except any that an order of spins or orbitals brings, so the crystal may be unstable against one.", "The hull is built from a list of measured and predicted phases of these elements, in the same method. Most of those were relaxed by a learned potential and then loosely by DFT, which in a few left the potential's cell as it was.", "In our tests the cohesive energies of 22 transition metals missed by 0.4 eV per atom on average, and a compound carries its elements' errors in proportion.", "The states at the Fermi level are averaged over about 0.1 eV.", "A label such as Ti1 counts that element's sites, in the structure's order.", "The formation energy is relative to ω-Ti (lower in r²SCAN than its usual form), fcc Rh and hcp Zn.", "Our list of phases has no other structure of this formula, so none was compared."], "caution": "Some of these results are doubtful; see the notes after them.", "values": {"formation_energy_eV_per_atom": -0.411, "energy_above_hull_meV_per_atom": 68, "cohesive_energy_eV_per_atom": 4.15, "band_gap_eV": 0.0, "states_at_fermi_level_per_eV_per_atom": 0.59, "unenhanced_sommerfeld_coefficient_mJ_per_K2_per_mol_of_atoms": 1.4, "density_g_per_cm3": 6.87, "volume_Å3_per_atom": 15.21, "magnetic_order": "antiferromagnetic", "kind_of_order_is_decided_in_this_method": false, "net_moment_μB_per_formula_unit": 0.0, "dimensions_of_bonding": 3, "is_polar": true, "nearest_neighbours_Å": {"Ti–Rh": 2.59, "Rh–Zn": 2.66, "Ti–Zn": 2.72}, "neighbours": {"Ti1": "4 Rh at 2.59 Å, 5 Zn (4 at 2.73 and 1 at 2.81 Å) and 5 Ti (4 at 3.14 and 1 at 3.18 Å)", "Ti2": "4 Zn at 2.73 Å and 9 Ti (4 at 2.79, 4 at 3.14 and 1 at 3.18 Å)", "Ti3": "4 Zn at 2.72 Å, 8 Ti (4 at 2.79 and 4 at 3.14 Å) and 1 Rh at 3.04 Å", "Rh": "5 Ti (4 at 2.59 and 1 at 3.04 Å) and 5 Zn (4 at 2.66 and 1 at 2.93 Å)", "Zn1": "4 Rh at 2.66 Å, 5 Ti (4 at 2.72 and 1 at 2.81 Å) and 4 Zn at 3.14 Å", "Zn2": "8 Ti at 2.73 Å, 1 Rh at 2.93 Å and 4 Zn at 3.14 Å"}, "shortest_distances_of_other_pairs_Å": {"Rh–Rh": 3.14}, "lowest_mixture_of_other_formulas": [{"formula": "Ti2Rh", "space_group": "I4/mmm", "share_of_atoms": 0.5, "formation_energy_eV_per_atom": -0.667, "structure_is_from": "the Materials Project"}, {"formula": "TiZn2", "space_group": "P6_3/mmc", "share_of_atoms": 0.5, "formation_energy_eV_per_atom": -0.29, "structure_is_from": "the Materials Project"}], "energy_above_that_mixture_meV_per_atom": 68}, "structure": {"cell": {"a": 3.14, "c": 9.252}, "sites": [["Ti", "1a", 0, 0, 0], ["Ti", "1a", 0, 0, 0.3436], ["Ti", "1b", 0.5, 0.5, 0.5263], ["Rh", "1b", 0.5, 0.5, 0.8552], ["Zn", "1a", 0, 0, 0.6963], ["Zn", "1b", 0.5, 0.5, 0.1722]], "relaxed_in": "r²SCAN", "before_relaxation": {"source": "a calculated one from the Open Quantum Materials Database", "space_group": "P4mm", "cell": {"a": 3.157, "c": 9.265}, "sites": [["Ti", "1a", 0, 0, 0], ["Ti", "1a", 0, 0, 0.3451], ["Ti", "1b", 0.5, 0.5, 0.5231], ["Rh", "1b", 0.5, 0.5, 0.856], ["Zn", "1a", 0, 0, 0.6935], ["Zn", "1b", 0.5, 0.5, 0.1732]]}}, "notes_on_the_results": {"notes": ["The magnetic order is undecided, since the lowest states are too close to rank with confidence. Only some starts reach its moments, and DFT often gives such a metal moments that the real one lacks, so this one's may not be real."]}, "run_times": {"relaxation_and_ground_state": ["The learned potential PET-MAD, first guess at the structure, which DFT may not use (6 atoms): 15 s on 4 vCPUs (AMD EPYC).", "r²SCAN single point, 14 runs: from 9 s (6 atoms, 400 k-points, light settings) to 50 s (12 atoms, 200 k-points, spin-polarised, light settings) on 4 vCPUs (AMD EPYC), summing to 5.1 min.", "r²SCAN single point (12 atoms, 486 k-points, spin-polarised): 33 s on 16 vCPUs (AMD EPYC).", "r²SCAN relaxation, 2 runs (6 atoms, 392 k-points): 12 s (2 steps) and 21 s (5 steps) on 4 vCPUs (AMD EPYC).", "r²SCAN single point with band energies (12 atoms, 486 k-points, bands at 126 k-points, spin-polarised): 39 s on 16 vCPUs (AMD EPYC).", "Together these used 43 vCPU-minutes."]}}